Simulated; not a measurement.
{"material": "amorphous Pr₁O₁.₂₉N₀.₁₄ on 4H-SiC", "family": "amorphous insulators on GaN and silicon carbide", "design": {"channel": "4H-SiC", "host": "Pr", "guest": null, "share": 0.2, "nitrogen": 0.1}, "what": "one cell of amorphous Pr₁O₁.₂₉N₀.₁₄", "formula": "Pr38N6O48", "method": "Quenched from the melt with the learned potential PET-MAD, which also gave the vibrations, and relaxed with its cell in r²SCAN (our DFT code). The gap with vibrations is from one snapshot, so its difference from the gap at rest is noisy. A gap is at Γ. It passes over one filled level for every 20 anions, and up to as many empty ones that are spread over fewer than ten atoms. The optical permittivity is from r²SCAN in VASP.", "check_against_measurements": {"summary": "Barriers for holes were compared with 18 photoemission values from three groups, mostly of simple oxides on GaN. A change of insulator within one group's values was 0.63 eV off, against 1.03 eV for predicting no change, but among the metal oxides alone it was hardly better than predicting no change. Barriers for electrons failed the same check (1.6 eV off, no better than no change), and oxynitrides, the interface's own dipole and the other properties are unchecked.", "properties": {"barrier for holes": {"bar": "missed, with an error in a change of 0.63 eV, where 0.5 was allowed and predicting no change gives 1.03", "least_change_taken_as_resolved": "0.65 eV"}}, "failed": {"barrier for electrons": "an error in a change of 1.63 eV, against a bar of 0.50 and 1.60 for predicting no change"}}, "known_limit": "Against 12 measured cases on GaN and SiC, ten of this method's conduction edges were within about 0.8 eV, as often high as low. MgO's was about 3 eV too low, and that of an oxide of Al and Ti 1.5 eV too high. So a change in the barrier for electrons between insulators was no better than predicting none. Where our DFT code holds a lanthanide's 4f shell in the core, it uses pslibrary's PAW files with an added f projector. That projector was set by agreement with VASP, so a repeat in VASP isn't wholly independent.", "caveats": ["The learned potential treated Pr as La. DFT has Pr with its 4f shell in the core, so the edges leave out any 4f levels.", "By our own rule, a cell is partly crystallised if its cations' strongest Bragg peak is over half a perfect crystal's. Glassy ones have 0.15 to 0.4 of it, and some lie between.", "The hybrid's gaps of these glasses can miss those of real films by about 2 eV either way. Silica's is 9.9 eV against a measured 8.9 (Afanas'ev and Stesmans, 2000), and MgO's barriers on GaN are 2.3 eV for holes and 0.1 for electrons, against a measured 1.2 and 2.8 (Supardan and colleagues, 2019)."], "quench_ps": 13.8, "partly_crystallised": false, "density_g_cm3": 6.258, "optical_permittivity_zz": 4.606, "gap_ev": {"r2scan": 2.527, "hse06": 3.266, "dielectric_dependent_pbe0": 3.754, "dielectric_dependent_pbe0_with_vibrations": 3.72}, "cations": {"Pr": {"anions_around": 5.816, "median_bond_angstrom": 2.429}}, "largest_force_left_ev_angstrom": 0.246, "structure_from_learned_potential": {"lattice_angstrom": [[11.976, 0.0, 0.0], [0.0, 11.976, 0.0], [0.0, 0.0, 11.976]], "sites_fractional": [["O", 0.2072, 0.846, 0.4893], ["O", 0.1884, 0.7027, 0.1552], ["Pr", 0.1407, 0.2075, 0.6308], ["Pr", 0.6021, 0.6333, 0.699], ["O", 0.1121, 0.0791, 0.4923], ["Pr", 0.077, 0.3977, 0.8969], ["Pr", 0.3725, 0.4549, 0.5087], ["Pr", 0.0078, 0.6665, 0.0797], ["N", 0.7369, 0.0544, 0.9196], ["O", 0.759, 0.715, 0.6213], ["O", 0.3115, 0.4297, 0.1357], ["N", 0.5514, 0.1359, 0.2404], ["O", 0.7555, 0.5674, 0.3586], ["Pr", 0.3857, 0.4528, 0.9435], ["Pr", 0.1887, 0.3701, 0.2927], ["O", 0.7698, 0.3189, 0.3718], ["O", 0.5234, 0.8113, 0.6229], ["O", 0.4423, 0.2689, 0.9945], ["N", 0.7053, 0.2888, 0.0782], ["Pr", 0.8965, 0.9163, 0.2738], ["Pr", 0.4059, 0.7543, 0.4693], ["O", 0.7348, 0.8494, 0.1672], ["O", 0.9829, 0.0835, 0.7012], ["Pr", 0.2928, 0.1585, 0.9049], ["O", 0.2559, 0.342, 0.8479], ["O", 0.0277, 0.3353, 0.1847], ["O", 0.353, 0.6452, 0.9676], ["Pr", 0.7814, 0.876, 0.9756], ["O", 0.8281, 0.5639, 0.1151], ["O", 0.2316, 0.1888, 0.2542], ["Pr", 0.0603, 0.9817, 0.8611], ["O", 0.6845, 0.7094, 0.8964], ["O", 0.2292, 0.0654, 0.7452], ["O", 0.4768, 0.1244, 0.8114], ["O", 0.0823, 0.8122, 0.7468], ["Pr", 0.5456, 0.9254, 0.2391], ["Pr", 0.0512, 0.9255, 0.5804], ["O", 0.354, 0.8749, 0.2883], ["O", 0.0498, 0.3699, 0.7037], ["O", 0.4131, 0.024, 0.4954], ["Pr", 0.4985, 0.7719, 0.9554], ["Pr", 0.2346, 0.6987, 0.807], ["N", 0.2022, 0.3484, 0.4963], ["O", 0.0478, 0.2056, 0.9457], ["Pr", 0.685, 0.8714, 0.5186], ["Pr", 0.9144, 0.709, 0.7803], ["Pr", 0.6381, 0.4436, 0.453], ["O", 0.5141, 0.5887, 0.5349], ["O", 0.689, 0.4591, 0.6418], ["Pr", 0.2538, 0.0307, 0.3751], ["Pr", 0.1195, 0.5101, 0.5688], ["Pr", 0.556, 0.1368, 0.4526], ["O", 0.9035, 0.8576, 0.4698], ["Pr", 0.7849, 0.0569, 0.7256], ["Pr", 0.084, 0.1309, 0.1369], ["Pr", 0.6749, 0.6689, 0.2115], ["O", 0.8749, 0.412, 0.8817], ["N", 0.2886, 0.6025, 0.3837], ["Pr", 0.8794, 0.6605, 0.4691], ["O", 0.892, 0.0771, 0.1431], ["Pr", 0.4929, 0.3228, 0.18], ["Pr", 0.1414, 0.7352, 0.3407], ["Pr", 0.8458, 0.2142, 0.964], ["Pr", 0.2683, 0.8822, 0.109], ["Pr", 0.566, 0.2968, 0.7395], ["Pr", 0.748, 0.1708, 0.2447], ["Pr", 0.888, 0.4398, 0.2635], ["O", 0.5509, 0.4669, 0.8381], ["O", 0.9506, 0.7329, 0.2656], ["O", 0.2774, 0.5806, 0.6662], ["Pr", 0.3719, 0.6009, 0.1972], ["O", 0.5056, 0.7406, 0.1465], ["O", 0.0708, 0.6005, 0.8998], ["Pr", 0.5652, 0.1133, 0.9965], ["O", 0.5538, 0.5117, 0.1061], ["N", 0.1876, 0.0191, 0.0045], ["O", 0.9668, 0.8214, 0.9849], ["O", 0.3718, 0.836, 0.8211], ["Pr", 0.4251, 0.9763, 0.6921], ["O", 0.6262, 0.0397, 0.6105], ["O", 0.4711, 0.9483, 0.046], ["O", 0.9447, 0.5772, 0.6363], ["O", 0.7136, 0.0058, 0.3671], ["Pr", 0.8581, 0.3917, 0.6921], ["O", 0.8602, 0.8888, 0.7838], ["O", 0.1149, 0.942, 0.2451], ["Pr", 0.7014, 0.4742, 0.9867], ["O", 0.5187, 0.3013, 0.5557], ["O", 0.4765, 0.4256, 0.3413], ["O", 0.5859, 0.7841, 0.3761], ["O", 0.0159, 0.5305, 0.3902], ["O", 0.7497, 0.2474, 0.7652]]}, "structure_after_r2scan": {"lattice_angstrom": [[11.253, -0.53, 0.295], [-0.53, 11.966, 0.531], [0.295, 0.531, 12.288]], "sites_fractional": [["O", 0.1547, 0.7404, 0.4793], ["O", 0.2118, 0.7194, 0.1238], ["Pr", 0.1013, 0.1945, 0.6144], ["Pr", 0.5495, 0.6057, 0.7029], ["O", 0.1117, 0.0487, 0.5025], ["Pr", 0.1293, 0.4384, 0.8403], ["Pr", 0.3389, 0.4071, 0.6052], ["Pr", 0.0306, 0.6505, 0.0581], ["N", 0.7136, 0.9774, 0.9121], ["O", 0.7118, 0.7287, 0.6669], ["O", 0.301, 0.4463, 0.1128], ["N", 0.5404, 0.1285, 0.2614], ["O", 0.7375, 0.5777, 0.3495], ["Pr", 0.4359, 0.468, 0.9604], ["Pr", 0.184, 0.3591, 0.3099], ["O", 0.7119, 0.3173, 0.3542], ["O", 0.4596, 0.7957, 0.6514], ["O", 0.4458, 0.2636, 0.0035], ["N", 0.7376, 0.2514, 0.0462], ["Pr", 0.8795, 0.9212, 0.2951], ["Pr", 0.37, 0.7383, 0.5028], ["O", 0.7223, 0.8558, 0.1834], ["O", 0.9764, 0.1171, 0.7823], ["Pr", 0.2911, 0.1941, 0.8959], ["O", 0.3413, 0.3813, 0.8021], ["O", 0.9816, 0.2838, 0.2564], ["O", 0.4562, 0.6497, 0.8693], ["Pr", 0.8541, 0.8995, 0.0306], ["O", 0.8581, 0.5306, 0.1293], ["O", 0.2632, 0.1953, 0.2416], ["Pr", 0.0965, 0.9698, 0.8278], ["O", 0.7426, 0.7172, 0.9766], ["O", 0.242, 0.1225, 0.7262], ["O", 0.4791, 0.1328, 0.8189], ["O", 0.2008, 0.8733, 0.6984], ["Pr", 0.5414, 0.9198, 0.2559], ["Pr", 0.0504, 0.8695, 0.5676], ["O", 0.3237, 0.8679, 0.2886], ["O", 0.0514, 0.3743, 0.685], ["O", 0.4075, 0.0137, 0.4992], ["Pr", 0.5536, 0.8091, 0.9585], ["Pr", 0.2801, 0.7193, 0.794], ["N", 0.1915, 0.3505, 0.4975], ["O", 0.1069, 0.2751, 0.9642], ["Pr", 0.6632, 0.8774, 0.5356], ["Pr", 0.861, 0.7253, 0.8017], ["Pr", 0.5836, 0.4476, 0.4287], ["O", 0.4624, 0.567, 0.5304], ["O", 0.6762, 0.4831, 0.6106], ["Pr", 0.267, 0.0374, 0.3641], ["Pr", 0.1022, 0.5349, 0.5248], ["Pr", 0.5764, 0.143, 0.4517], ["O", 0.8716, 0.8266, 0.4684], ["Pr", 0.7819, 0.0438, 0.7418], ["Pr", 0.0951, 0.1398, 0.1385], ["Pr", 0.6988, 0.6544, 0.1713], ["O", 0.914, 0.4195, 0.8799], ["N", 0.1132, 0.5476, 0.3181], ["Pr", 0.8077, 0.636, 0.5167], ["O", 0.8972, 0.0647, 0.1297], ["Pr", 0.4595, 0.2958, 0.1894], ["Pr", 0.1247, 0.7623, 0.2914], ["Pr", 0.9061, 0.2214, 0.927], ["Pr", 0.2915, 0.9011, 0.0626], ["Pr", 0.574, 0.2994, 0.738], ["Pr", 0.7705, 0.1875, 0.2268], ["Pr", 0.8949, 0.4486, 0.3096], ["O", 0.6174, 0.4589, 0.8403], ["O", 0.9482, 0.7736, 0.1845], ["O", 0.2564, 0.5796, 0.6611], ["Pr", 0.3483, 0.5906, 0.2059], ["O", 0.506, 0.7167, 0.1343], ["O", 0.1433, 0.6063, 0.9075], ["Pr", 0.5848, 0.1171, 0.9853], ["O", 0.5733, 0.4807, 0.1029], ["N", 0.1711, 0.0362, 0.9948], ["O", 0.9964, 0.8032, 0.9284], ["O", 0.3634, 0.874, 0.8843], ["Pr", 0.4029, 0.9948, 0.6946], ["O", 0.6215, 0.0357, 0.6224], ["O", 0.4905, 0.9544, 0.0702], ["O", 0.9385, 0.6201, 0.6676], ["O", 0.7226, 0.0155, 0.3777], ["Pr", 0.858, 0.4212, 0.6948], ["O", 0.9179, 0.8982, 0.716], ["O", 0.0908, 0.9698, 0.2741], ["Pr", 0.7421, 0.4417, 0.9986], ["O", 0.5049, 0.2932, 0.5616], ["O", 0.4153, 0.4319, 0.3211], ["O", 0.553, 0.7942, 0.414], ["O", 0.9073, 0.4746, 0.4986], ["O", 0.7598, 0.2399, 0.7681]]}, "run_times": ["r²SCAN and HSE06 on the channel's crystal in our DFT code (8 atoms): 8 s on 16 vCPUs (Intel Xeon).", "melt, quench and vibrations of the glass with PET-MAD, 6 runs (92 atoms): 1,546 to 1,641 s each on 4 vCPUs (AMD EPYC).", "r²SCAN relaxation of the glass in our DFT code, 6 runs (92 atoms): 495 to 976 s each on 16 vCPUs (Intel Xeon).", "levels of the glass in our DFT code, once with HSE06 and twice with dielectric-dependent PBE0, 6 runs (92 atoms): 332 to 508 s each on 16 vCPUs (AMD EPYC, Intel Xeon).", "melt and quench of the insulator on the channel with PET-MAD, 10 runs (267 atoms): 867 to 1,894 s each on 16 vCPUs (AMD EPYC, Intel Xeon).", "r²SCAN relaxation of the stack in our DFT code, 10 runs (363 atoms): 298 to 658 s each on 16 vCPUs (AMD EPYC, Intel Xeon)."]}